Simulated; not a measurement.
{"formula": "FePd5S", "space_group": "P4/mmm", "property": "plasma frequency and Fermi velocity", "method": {"name": "r²SCAN", "program": "The DFT code and BoltzTraP2 26.3.1", "known_error": "In our tests on 28 metals, its plasma frequencies missed the measured ones by 13% in the median and were mostly too high, most of all in the magnets Fe and FeSn, at 1.7 and 2.6 times the measured."}, "notes": ["BoltzTraP2 interpolated the bands from 670 irreducible k-points. The sums over the Fermi surface are at 300 K, without spin–orbit coupling. The plasma frequency is Drude's, unscreened. All electrons are taken to have one mean free path λ, which isn't calculated. Correlations that make electrons heavier are left out.", "These are the figures of the magnetic order that is given, and can change much with that order.", "The remaining notes are on the crystal's structure and ground state.", "r²SCAN can give a metal moments that are too large, or that the real one lacks, and can choose the wrong order."], "values": {"plasma_frequency_eV": 2.5, "rms_fermi_velocity_1e5_m_per_s": 2.79, "resistivity_times_mean_free_path_1e-16_ohm_m2": 24.6, "lowest_plasma_frequency_eV": 2.06, "highest_plasma_frequency_eV": 2.69, "resistivity_times_mean_free_path_along_best_axis_1e-16_ohm_m2": 20.8, "resistivity_times_mean_free_path_along_worst_axis_1e-16_ohm_m2": 38.3}, "structure": {"cell": {"a": 3.917, "c": 6.826}, "sites": [["Fe", "1a", 0, 0, 0], ["Pd", "1c", 0.5, 0.5, 0], ["Pd", "4i", 0, 0.5, 0.2805], ["S", "1d", 0.5, 0.5, 0.5]], "relaxed_in": "r²SCAN", "starting_structure": "a calculated one from the Alexandria database"}, "ground_state": {"method": "r²SCAN", "program": "dft", "energy_above_hull_meV_per_atom": 38, "magnetic_order": "antiferromagnetic"}, "notes_on_the_results": {"notes": ["The plasma frequency is 2.69 eV in the ab plane and 2.06 along c, with a root mean square of 2.50. On their own k-mesh, these sums have 0.46 states per eV and atom at the Fermi level.", "The resistivity times λ is 20.8 × 10⁻¹⁶ Ω m² in the ab plane and 38.3 along c, with a harmonic mean of 24.6."]}, "run_times": {"this_property": ["r²SCAN single point with band energies, 8 runs (14 atoms, 484 k-points, spin-polarised): from 20 s (bands at 56 k-points) to 57 s (bands at 320 k-points) on 16 vCPUs (AMD EPYC), summing to 5.3 min.", "BoltzTraP2, band interpolation and Boltzmann transport, 4 runs (14 atoms, 18 bands): from 6 s (56 irreducible k-points) to 13 s (670 irreducible k-points) on 4 vCPUs (AMD EPYC), summing to 34 s.", "Together these used 88 vCPU-minutes."]}}